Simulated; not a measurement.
{"formula": "Na3Fe2SbO6", "space_group": "C2/m", "property": "magnetic ordering temperature, exchange couplings and magnons", "method": {"name": "r²SCAN+U (U = 2.5 eV on Fe) fit to collinear orders' energies, with a classical Monte Carlo", "program": "The DFT code and UppASD 6.0.2", "known_error": "On oxides and fluorides with a U it was mostly too low, and came within a quarter of the measured ordering temperature for 7 of 9 in our first test but only 1 of 11 in a second, where it gave 0.1 to 2 times the measured one, and it was far too high for a ferromagnetic iodide."}, "notes": ["The couplings are from the energies of collinear orders, with the relaxed crystal held. 20 runs were made, in cells of up to 24 atoms. The k-meshes have 40 to 84 points.", "The magnons are from linear spin-wave theory without anisotropy.", "The Curie–Weiss temperature is much rougher than an ordering temperature, and can have the wrong sign where couplings compete.", "A coupling's neighbours are the number of such pairs that an atom of its first site has, on average.", "With the same couplings, quantum spins S would have mean-field and Curie–Weiss temperatures (S + 1)/S times as large as these classical ones.", "With a U the couplings and magnons may still be too strong. Classical spins order too low, which can hide that in the temperature.", "The values leave out spin–orbit coupling.", "The remaining notes are on the crystal's structure and ground state.", "In our tests on oxides, the gap in r²SCAN with a U missed measured ones by 0.5 eV on average, and was about as often too wide as too narrow.", "r²SCAN+U can choose the wrong magnetic order, or give one to a crystal that really has none."], "caution": "Some of these results are doubtful; see the notes after them.", "values": {"neel_temperature_K": 9.0, "mean_field_temperature_K": 27, "curie_weiss_temperature_K": 12, "model_keeps_the_order": true, "magnon_bandwidth_meV": 5.8, "fastest_magnon_speed_km_per_s": 0.64, "slowest_magnon_speed_km_per_s": 0.12, "mean_spins_with_what_they_induce_μB": {"Fe": 4.0}, "chief_couplings": [{"pair": "Fe–Fe", "distance_Å": 3.13, "neighbours": 1, "spins": "opposed", "J_meV": 0.65}, {"pair": "Fe–Fe", "distance_Å": 3.15, "neighbours": 2, "spins": "parallel", "J_meV": 2.47}, {"pair": "Fe–Fe", "distance_Å": 5.43, "neighbours": 4, "spins": "opposed", "J_meV": 0.08}, {"pair": "Fe–Fe", "distance_Å": 5.47, "neighbours": 2, "spins": "parallel", "J_meV": 0.03}, {"pair": "Fe–Fe", "distance_Å": 5.61, "neighbours": 2, "spins": "parallel", "J_meV": 0.01}, {"pair": "Fe–Fe", "distance_Å": 5.65, "neighbours": 2, "spins": "parallel", "J_meV": 0.01}, {"pair": "Fe–Fe", "distance_Å": 6.25, "neighbours": 1, "spins": "opposed", "J_meV": -2.86}, {"pair": "Fe–Fe", "distance_Å": 6.42, "neighbours": 2, "spins": "parallel", "J_meV": -0.04}, {"pair": "Fe–Fe", "distance_Å": 6.46, "neighbours": 2, "spins": "opposed", "J_meV": -0.03}, {"pair": "Fe–Fe", "distance_Å": 7.14, "neighbours": 6, "spins": "opposed", "J_meV": 0.0}]}, "structure": {"cell": {"a": 5.47, "b": 9.384, "c": 5.651, "beta": 109.55}, "sites": [["Na", "2a", 0, 0, 0], ["Na", "4g", 0, 0.3253, 0], ["Fe", "4h", 0, 0.1669, 0.5], ["Sb", "2d", 0, 0.5, 0.5], ["O", "4i", 0.2558, 0, 0.6999], ["O", "8j", 0.2205, 0.3445, 0.7096]], "relaxed_in": "r²SCAN+U (U = 2.5 eV on Fe)", "starting_structure": "a measured one from the Crystallography Open Database"}, "ground_state": {"method": "r²SCAN+U", "program": "dft", "energy_above_hull_meV_per_atom": 0, "magnetic_order": "antiferromagnetic"}, "notes_on_the_results": {"notes": ["They are fitted to E = −Σ J e·e over pairs of unit vectors, so a positive J favours parallel spins. There are 11 couplings, out to 7.1 Å, which take in those of longer bonds. The fit has no separate term for one bond within that reach. The fit misses the energies by 0.01 meV per spin, where those energies span 7.3 meV per spin.", "All of one atom's couplings add up to: Fe +6.95 meV. In such a sum each counts as positive where it favours this order. In the model, parallel spins lie 2.0 meV per spin above this order, with the structure held.", "In the model this order is stable against every small turn, so no spiral, canting or other order lies lower.", "In one direction its order has next to no stiffness, since its layers or chains are hardly coupled or since couplings cancel, and a lone layer or chain of such spins never quite orders. So the Monte Carlo's figure is only an estimate: the temperature at which the order spreads across the finite sample that was simulated, or across one of its layers. Whether and where the real crystal orders would depend on its anisotropy and on quantum fluctuations, which are left out."]}, "run_times": {"this_property": ["r²SCAN+U single point, 18 runs (24 atoms, spin-polarised): from 10 s (40 k-points) to 25 s (48 k-points) on 16 vCPUs (AMD EPYC), summing to 4.6 min.", "r²SCAN+U single point, 2 runs (12 atoms, 84 k-points, spin-polarised): 23 to 33 s each on 4 vCPUs (AMD EPYC).", "UppASD, classical Heisenberg Monte Carlo temperature scan with the model's ground state and spin waves (4 spins and 48 couplings per cell, supercells of some thousands of spins): 22 s on 16 vCPUs (AMD EPYC).", "Together these used 83 vCPU-minutes."]}}